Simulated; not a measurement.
{"formula": "Ba2MgWO6", "space_group": "Fm-3m", "property": "surface energy and band edges", "of": {"face": "(1 1 1)", "termination": "half a plane of Mg, with BaO3 at 1.21 Å beneath it as cut"}, "method": {"name": "r²SCAN on a slab, with HSE06 for the band edges that are marked so", "program": "dft", "known_error": "In our tests on ten faces, ionisation energies were on average 0.4 eV off in HSE06 and 0.8 in r²SCAN, and up to 1.1 and 1.7 too low (MgO), and seven faces' affinities 0.3 and 0.4 eV off on average, and up to 0.9 and 1.2; the surface energy is untested."}, "notes": ["The band edges are the crystal's own, and leave out the face's states in the gap.", "The cut leaves half of one plane on each side, and a face that ends in a whole plane can have very different values.", "The cut breaks 21.1 Ba–O (2.87 Å) and 10.5 Mg–O (2.13 Å) bonds per nm², for the two new faces together.", "The slab is bare and stoichiometric. A learned potential (PET-OMat) chose its cut and starting positions, from which r²SCAN relaxed it, with its middle held. A reconstruction may have been missed.", "The values leave out spin–orbit coupling.", "The remaining notes are on the crystal's structure and ground state.", "In a wide-gap oxide of Ti, V, Nb, Ta, Mo or W, the gap in r²SCAN is typically 0 to 15% below the measured edge of absorption, by our tests."], "caution": "Some of these results are doubtful; see the notes after them.", "structure": {"cell": {"a": 8.113}, "sites": [["Ba", "8c", 0.25, 0.25, 0.25], ["Mg", "4a", 0, 0, 0], ["W", "4b", 0.5, 0.5, 0.5], ["O", "24e", 0.262, 0, 0]], "relaxed_in": "r²SCAN", "starting_structure": "a measured one from the Crystallography Open Database", "slab": {"atoms": 100, "thickness_A": 23.4, "surface_cell": {"a": 5.74, "b": 9.94, "gamma": 90.0}}}, "values": {"surface_energy_J_per_m2": 1.24, "ionisation_energy_eV": 4.21, "electron_affinity_eV": 0.88, "ionisation_energy_hse06_eV": 4.87, "electron_affinity_hse06_eV": 0.53, "gap_at_face_eV": 3.17, "empty_surface_states_below_conduction_bottom_eV": 0.16, "tensile_surface_stress_averaged_over_directions_N_per_m": -0.9, "outer_atoms_move_out_from_slab_middle_A": {"Mg": -0.53}}, "ground_state": {"method": "r²SCAN", "program": "dft", "energy_above_hull_meV_per_atom": 0, "magnetic_order": "none"}, "notes_on_the_results": {"notes": ["The lowest of the face's empty states lies only 1.04 eV under the vacuum level, and so may reach well outside the face."]}, "run_times": {"this_property": ["The learned potential PET-OMat, first guess at the structure, which DFT may not use (10 atoms): 10 s on 4 vCPUs (AMD EPYC).", "The learned potential PET-OMat, screening and relaxations of candidate slabs, 3 runs (at most 128 atoms): from 71 s (1 face) to 6.4 min (7 faces) on 16 vCPUs (AMD EPYC), summing to 9.6 min.", "r²SCAN relaxation in a fixed cell, 8 runs (cell with vacuum): from 13 s (30 atoms, 9 k-points, 5 steps) to 57 s (100 atoms, 6 k-points, 8 steps) on 16 vCPUs (AMD EPYC), summing to 3.3 min.", "r²SCAN single point, 11 runs: from 9 s (10 atoms, 96 k-points) to 2.1 min (50 atoms, 16 k-points, cell with vacuum) on 4 vCPUs, summing to 7.3 min.", "r²SCAN single point, 5 runs (cell with vacuum): from 19 s (60 atoms, 12 k-points) to 45 s (100 atoms, 12 k-points) on 16 vCPUs (AMD EPYC), summing to 2.0 min.", "r²SCAN single point with band energies, 4 runs (cell with vacuum): from 42 s (50 atoms, 16 k-points, bands at 17 k-points) to 1.8 min (100 atoms, 12 k-points, bands at 18 k-points) on 16 vCPUs (AMD EPYC), summing to 4.1 min.", "r²SCAN single point with band energies (10 atoms, 4×4×4 k-mesh, bands at 1 k-point): 6 s on 4 vCPUs (AMD EPYC).", "HSE06 single point (10 atoms, 4×4×4 k-mesh): 11 s on 16 vCPUs (AMD EPYC).", "HSE06 single point, 4 runs (cell with vacuum): from 2.2 min (30 atoms, 9 k-points) to 19 min (60 atoms, 6 k-points) on 16 vCPUs (AMD EPYC), summing to 31 min.", "Together these used 14 vCPU-hours.", "These runs were for 4 cuts of its faces together."]}}